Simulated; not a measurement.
{"formula": "Zr4Zn3", "space_group": "P6/mmm", "property": "relaxed structure and formation energy", "method": {"name": "r²SCAN", "program": "dft", "known_error": "On alloys and other crystals with few anions or none in our tests, it missed measured formation enthalpies by 0.05 eV per atom and volumes by 1.5% on average. Its competing phases and elements may have used one too. Put on one zero, their energies agreed within 0.13 meV per atom in nine of ten, but about one magnetic run in fifty ended in another state."}, "notes": ["A learned potential took the relaxation's first steps, and DFT finished it. No distortion of lower symmetry was looked for, except any that an order of spins or orbitals brings, so the crystal may be unstable against one.", "The hull is built from a list of measured and predicted phases of these elements, in the same method. Most of those were relaxed by a learned potential and then loosely by DFT, which in a few left the potential's cell as it was.", "In our tests the cohesive energies of 22 transition metals missed by 0.4 eV per atom on average, and a compound carries its elements' errors in proportion.", "The states at the Fermi level are averaged over about 0.1 eV.", "A label such as Zr1 counts that element's sites, in the structure's order.", "The formation energy is relative to ω-Zr (lower in r²SCAN than its usual form) and hcp Zn.", "Our list of phases has no other structure of this formula, so none was compared."], "caution": "Some of these results are doubtful; see the notes after them.", "structure": {"cell": {"a": 5.297, "c": 5.427}, "sites": [["Zr", "2c", "1/3", "2/3", 0], ["Zr", "2e", 0, 0, 0.2447], ["Zn", "3g", 0.5, 0, 0.5]], "relaxed_in": "r²SCAN", "before_relaxation": {"source": "a calculated one, made by putting other elements into a structure from the Materials Project or the Crystallography Open Database and relaxing it with the learned potential PET-OMat", "space_group": "P6/mmm", "cell": {"a": 5.298, "c": 5.481}, "sites": [["Zr", "2c", "1/3", "2/3", 0], ["Zr", "2e", 0, 0, 0.246], ["Zn", "3g", 0.5, 0, 0.5]]}}, "values": {"formation_energy_eV_per_atom": -0.258, "energy_above_hull_meV_per_atom": 19, "cohesive_energy_eV_per_atom": 4.14, "band_gap_eV": 0.0, "states_at_fermi_level_per_eV_per_atom": 0.87, "unenhanced_sommerfeld_coefficient_mJ_per_K2_per_mol_of_atoms": 2.06, "density_g_per_cm3": 7.07, "volume_Å3_per_atom": 18.84, "magnetic_order": "antiferromagnetic", "kind_of_order_is_decided_in_this_method": true, "net_moment_μB_per_formula_unit": 0.0, "dimensions_of_bonding": 3, "is_polar": false, "nearest_neighbours_Å": {"Zn–Zn": 2.65, "Zr–Zr": 2.66}, "neighbours": {"Zr1": "9 Zr (3 at 3.06 and 6 at 3.33 Å) and 6 Zn at 3.11 Å", "Zr2": "8 Zr (1 at 2.66, 1 at 2.77 and 6 at 3.33 Å) and 6 Zn at 2.99 Å", "Zn": "4 Zn at 2.65 Å and 8 Zr (4 at 2.99 and 4 at 3.11 Å) [icosahedron]"}, "lowest_mixture_of_other_formulas": [{"formula": "ZrZn", "space_group": "Pm-3m", "share_of_atoms": 0.857, "formation_energy_eV_per_atom": -0.322, "structure_is_from": "the Materials Project"}, {"formula": "Zr", "share_of_atoms": 0.143}], "energy_above_that_mixture_meV_per_atom": 19}, "notes_on_the_results": {"notes": ["The relaxed crystal is itself among the listed phases, one from Alexandria.", "DFT often gives a metal weak moments that the real one lacks, so this one's may not be real."]}, "run_times": {"relaxation_and_ground_state": ["The learned potential PET-MAD, first guess at the structure, which DFT may not use (7 atoms): 11 s on 4 vCPUs (AMD EPYC).", "r²SCAN single point, 11 runs: from 7 s (7 atoms, 7×7×7 k-mesh, light settings) to 21 s (14 atoms, 196 k-points, spin-polarised, light settings) on 4 vCPUs (AMD EPYC), summing to 2.5 min.", "r²SCAN single point, 3 runs (14 atoms, spin-polarised): from 15 s (192 k-points, light settings) to 38 s (500 k-points) on 16 vCPUs (AMD EPYC), summing to 72 s.", "r²SCAN relaxation (7 atoms, 7×7×7 k-mesh, 7 steps): 15 s on 4 vCPUs (AMD EPYC).", "r²SCAN relaxation, 4 runs: from 6 s (7 atoms, 10×10×10 k-mesh, 5 steps) to 52 s (14 atoms, 500 k-points, spin-polarised, 4 steps) on 16 vCPUs (AMD EPYC), summing to 90 s.", "r²SCAN single point with band energies (14 atoms, 500 k-points, bands at 153 k-points, spin-polarised): 44 s on 16 vCPUs (AMD EPYC).", "Together these used 67 vCPU-minutes."]}}